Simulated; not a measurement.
{"formula": "CaCo2As2", "space_group": "I4/mmm", "property": "plasma frequency and Fermi velocity", "method": {"name": "r²SCAN", "program": "The DFT code and BoltzTraP2 26.3.1", "known_error": "In our tests on 28 metals, its plasma frequencies missed the measured ones by 13% in the median and were mostly too high, most of all in the magnets Fe and FeSn, at 1.7 and 2.6 times the measured."}, "notes": ["BoltzTraP2 interpolated the bands from 264 irreducible k-points. The sums over the Fermi surface are at 300 K, without spin–orbit coupling. The plasma frequency is Drude's, unscreened. All electrons are taken to have one mean free path λ, which isn't calculated. Correlations that make electrons heavier are left out.", "These are the figures of the magnetic order that is given, and can change much with that order.", "The remaining notes are on the crystal's structure and ground state.", "r²SCAN puts the magnetic metals Cr, Fe and Co too low in energy beside many of their compounds, so one that has been made can seem unstable, most of all where that element is among its competing phases.", "r²SCAN can give a metal moments that are too large, or that the real one lacks, and can choose the wrong order."], "structure": {"cell": {"a": 4.009, "c": 10.078}, "sites": [["Ca", "2a", 0, 0, 0], ["Co", "4d", 0, 0.5, 0.25], ["As", "4e", 0, 0, 0.3637]], "relaxed_in": "r²SCAN", "starting_structure": "a calculated one from the Materials Project"}, "values": {"plasma_frequency_eV": 4.23, "rms_fermi_velocity_1e5_m_per_s": 5.06, "resistivity_times_mean_free_path_1e-16_ohm_m2": 14.7, "lowest_plasma_frequency_eV": 3.92, "highest_plasma_frequency_eV": 4.78, "resistivity_times_mean_free_path_along_best_axis_1e-16_ohm_m2": 12.5, "resistivity_times_mean_free_path_along_worst_axis_1e-16_ohm_m2": 16.2, "spin_polarisation_of_current_percent": 40}, "measured": ["Measured: plasma energy 3.22 eV (single crystal, in the basal plane, 300 K, ab-plane reflectance)."], "ground_state": {"method": "r²SCAN", "program": "dft", "energy_above_hull_meV_per_atom": 1, "magnetic_order": "ferromagnetic"}, "notes_on_the_results": {"notes": ["The plasma frequency is 3.92 eV in the ab plane and 4.78 along c, with a root mean square of 4.23.", "The resistivity times λ is 16.2 × 10⁻¹⁶ Ω m² in the ab plane and 12.5 along c, with a harmonic mean of 14.7.", "The mean plasma frequency is 3.54 eV for the majority spin and 2.32 eV for the minority spin, which add in squares. In these sums the two spins have 0.25 and 0.18 states per eV and atom, with root-mean-square velocities of 5.54 and 4.29 × 10⁵ m/s. With one relaxation time, the current's spin polarisation is 40%, in favour of the majority spin."]}, "run_times": {"this_property": ["r²SCAN single point with band energies (5 atoms, 1,152 k-points, bands at 89 k-points, spin-polarised): 63 s on 4 vCPUs (Intel Xeon).", "r²SCAN single point with band energies, 2 runs (5 atoms, 1,152 k-points, spin-polarised): 11 s (bands at 264 k-points) and 11 s (bands at 320 k-points) on 16 vCPUs (AMD EPYC).", "BoltzTraP2, band interpolation and Boltzmann transport, 2 runs (5 atoms, 9 bands): 10 s (89 irreducible k-points) and 11 s (264 irreducible k-points) on 4 vCPUs (AMD EPYC).", "Together these used 11 vCPU-minutes."]}}